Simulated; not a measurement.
{"formula": "Y3Ni6Al2", "space_group": "Im-3m", "property": "optical response and colour of a metal", "method": {"name": "r²SCAN", "program": "dft", "known_error": "In our tests on 21 metals, its reflectance near 633 nm missed the measured one by 4 percentage points in the median, but by 19 to 28 in copper, TiN and AuAl₂, and in an earlier test by 38 in VN."}, "notes": ["The spectrum is that of independent particles, without local fields or spin–orbit coupling. The free electrons' damping isn't calculated, but taken as 0.1 eV. The transitions between bands are smeared by 0.1 eV, and their lifetimes, which would smooth peaks and dips, are left out.", "A reflectance is a flat surface's at normal incidence, and the colour is that of its mirror reflection in daylight. They and ε are means over polarisations. The film is free-standing and has that mean ε, and the sunlight is AM1.5G. The sphere is far smaller than the wavelength, and a value for a range is a mean over photon energy.", "The lowest plasmon is taken as the first energy at which ε₁ rises through zero with an ε₂ under 2, or under 5 if that zero is sharp. The strongest peak of energy loss can lie far higher. Over 8 eV ε₁ often grazes zero, so the plasmon can be many eV wide, and another zero could have counted. Its energy hasn't been tested against measurement."], "structure": {"cell": {"a": 8.882}, "sites": [["Y", "12e", 0.2942, 0, 0], ["Ni", "24h", 0, 0.3332, 0.3332], ["Al", "8c", 0.25, 0.25, 0.25]], "relaxed_in": "r²SCAN", "starting_structure": "a measured one from the Crystallography Open Database"}, "values": {"unscreened_plasma_energy_of_free_electrons_eV": 2.3, "lowest_plasmon_eV": 14.0, "interband_onset_eV": null, "reflectance_percent": {"450 nm": 51, "550 nm": 64, "633 nm": 69, "650 nm": 69}, "permittivity_at_633_nm": {"ε1": -14, "ε2": 28}, "interband_ε2": {"0.5 eV": 94, "0.75 eV": 60, "1 eV": 33, "1.25 eV": 24, "1.5 eV": 26, "2 eV": 25, "3 eV": 11, "5 eV": 5.8}, "plasmonic_quality_−ε1/ε2_at_633_nm": 0.5, "colour_CIELAB": {"L*": 84, "a*": -1, "b*": 12, "C*": 12}, "sunlight_absorbed_by_an_opaque_piece_percent": 39, "daylight_through_a_10_nm_film_percent": 23, "absorption_of_a_small_sphere_in_water_um2_per_um3": {"400 to 700 nm": 19, "700 to 1350 nm": 4.7}, "mean_interband_ε2_from_800_to_2500_nm": 44}, "ground_state": {"method": "r²SCAN", "program": "dft", "energy_above_hull_meV_per_atom": 0, "magnetic_order": "none"}, "notes_on_the_results": {"notes": ["The mean ε₁ first rises through zero at 0.32 eV, but with an ε₂ of 107 that is too damped to count as a plasmon. The lowest zero that is sharp, or has little loss, is the plasmon at 14.00 eV.", "Up to 8 eV, the mean ε₂ of the transitions between bands has a local peak of 40 at 1.8 eV. It is already over 1 at 0.3 eV, the lowest energy that is looked at, so no onset is given. A clear window, in which it stays under 1 just above the plasmon, is looked for only where the plasmon lies under 5 eV.", "The absorption of a small sphere of it in water has no strong, clear peak between 0.5 and 5 eV, but rises to 84 μm² per μm³ by 5 eV. The sphere's plasmon needs ε₁ near −3.5 and a small ε₂."]}, "run_times": {"this_property": ["r²SCAN single point with independent-particle optics (22 atoms, 6×6×6 k-mesh, 195 empty bands): 21 min on 4 vCPUs (AMD EPYC)."]}}